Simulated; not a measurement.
{"material": "amorphous SiO₂/largely crystalline HfO₂ with an oxide layer of 50% La and 50% Zr", "family": "dipole layers between amorphous silica and largely crystalline hafnia", "design": {"dopant": "Zr", "codopant": "La", "share": 50}, "added_cations_1e14_per_cm2": {"La": 3.63, "Zr": 3.63}, "method": "Learned potentials made this structure. NEP89 quenched the two films, and PET-MAD relaxed them, and then, with every mass set to 25 u, melted the middle of the stack at 5000 K, held it at 3200 K for 4.5 ps, cooled it to 1400 K in 9 ps and then to 100 K, and relaxed it. r²SCAN at 500 eV (PAW, Γ point, dipole correction) then relaxed it for up to 12 steps, towards 0.12 eV/Å. Atoms tagged 0 stayed where the potentials put them, and those tagged 2 moved as one body. The undoped stacks' and crystalline oxides' values were calculated beforehand in the DFT code, with the same PAW files. A threshold shift is the vacuum step of a blank, which is the same stack with a layer of HfO₂, less this stack's.", "check_against_measurements": "This method missed its check: for six elements, differences between mean shifts were 0.32 V off, where 0.25 was allowed and predicting no change gives 0.44. That supports a large change's direction, and not its size. The other quantities are unchecked. No measured shift was compared for Zr.", "limits": "There is no silicon channel, gate metal or fixed charge, and the layer was put at the interface by hand. The potentials have no explicit long-range electrostatics. PET-MAD's energies favour large dipoles more than r²SCAN's do, so it probably exaggerates differences between layers. The slab's free faces can set its gap. The melt's height is fixed by an assumed volume for each oxide, which the added thickness mostly repeats.", "note": "This is one small glass. Its step scatters from glass to glass by 0.6 to 1.2 V, depending on the layer, so only the mean of many is a prediction. A state's shares are as the DFT code divides it among the atoms, and another division would give other shares.", "zero_of_the_shifts": "The blank only adds HfO₂ to HfO₂, which should shift nothing, yet its vacuum step lies 0.26 ± 0.05 V from that of the stack with no layer, for an unknown cause. So the zero of these shifts is unsure by about that much, and those from the blank were mostly more negative than the measured ones.", "threshold_shift_of_all_cells_V": {"mean": -0.437, "standard_error": 0.067, "cells": 128, "mean_from_the_stack_with_no_layer": -0.173}, "r2SCAN": {"vacuum_step_hafnia_less_silica_eV": -0.568, "slab_gap_eV": 4.345, "highest_filled_state_shares": {"O": 0.95, "Si": 0.0, "Hf": 0.04, "La": 0.0, "Zr": 0.0}, "lowest_empty_state_shares": {"O": 0.53, "Si": 0.14, "Hf": 0.07, "La": 0.24, "Zr": 0.02}, "threshold_shift_V": -1.072, "largest_force_left_eV_per_angstrom": 0.083, "dopants": {"La": {"effective_coordination_number": 5.43, "oxygen_bond_angstrom": 2.423, "share_of_its_oxygens_on_Si": 0.59, "share_of_its_oxygens_on_Hf": 0.36}, "Zr": {"effective_coordination_number": 4.76, "oxygen_bond_angstrom": 2.051, "share_of_its_oxygens_on_Si": 0.25, "share_of_its_oxygens_on_Hf": 0.62}}, "Si_O_Si_bridges": 41, "oxygens_on_one_Si": 14, "O_O_bonds": 0}, "HSE06_on_that_structure": {"vacuum_step_hafnia_less_silica_eV": -0.629, "slab_gap_eV": 5.407}, "structure_from_the_learned_potentials": {"cell_angstrom": [10.5, 10.5, 29.0], "elements": "O O Si O Si O Si O O O O Si O Si O O Si O O O O O O Si O O O O Si O O O Si Si Si O O Si O O Si O Si O O Si Si O O Si O Si Si O Si Si O O O O O O O O O O O Si O O Si Si O O Hf Hf O O O Hf Hf O O O O Hf Hf O Hf O Hf Hf O O O O O O O Hf Hf O O O O O O O O O Hf Hf O O O Hf Hf O O Hf O Hf O O O O Hf O Hf Hf O Hf Hf O O O O O Hf O Hf O O O O O La La O Zr O La O La O Zr O Zr O O O O Zr O O O", "tags": "0000110011101101010100000011000010000101101100111010111101000110010010101112212211121221222121112122111121111221121212222122211122211222121212211111111111111111111111", "positions_angstrom": [[2.664, 7.051, 7.313], [5.564, 3.476, 7.784], [6.219, 0.589, 6.814], [2.446, 10.055, 8.724], [0.203, 7.4, 15.283], [5.449, 2.08, 12.465], [6.163, 3.412, 6.284], [1.375, 8.033, 5.28], [7.859, 9.654, 9.732], [9.217, 6.702, 15.378], [2.327, 7.263, 20.039], [8.824, 4.387, 7.102], [5.102, 6.028, 11.948], [5.871, 2.579, 10.982], [7.292, 1.156, 7.926], [0.066, 6.219, 11.623], [5.41, 6.345, 5.79], [4.093, 7.09, 9.671], [6.736, 7.254, 5.481], [0.096, 10.348, 9.691], [0.376, 8.959, 7.531], [8.032, 5.595, 7.782], [9.531, 3.603, 8.342], [0.558, 3.048, 8.364], [3.46, 4.846, 8.362], [6.916, 9.828, 6.08], [7.214, 3.412, 10.829], [6.032, 1.029, 10.298], [0.179, 8.973, 5.933], [4.008, 6.889, 5.096], [3.392, 2.081, 8.384], [5.607, 4.732, 5.466], [0.917, 5.695, 12.923], [7.649, 8.38, 6.272], [3.836, 6.4, 8.24], [9.908, 4.815, 5.961], [5.872, 1.86, 5.817], [9.255, 10.057, 10.497], [5.21, 6.528, 7.389], [1.093, 8.004, 9.909], [10.075, 3.252, 14.384], [7.77, 8.082, 7.882], [5.327, 7.113, 10.799], [9.231, 6.866, 9.64], [9.162, 8.438, 5.634], [3.307, 0.58, 7.762], [7.831, 6.804, 8.838], [9.059, 2.396, 13.464], [10.335, 4.569, 13.432], [0.934, 4.253, 5.856], [2.223, 4.963, 12.484], [4.21, 3.451, 8.648], [7.396, 0.698, 9.486], [1.934, 0.512, 16.257], [1.065, 9.303, 8.928], [2.153, 2.096, 15.719], [0.987, 2.714, 5.234], [4.633, 3.342, 10.237], [1.383, 4.032, 7.385], [1.86, 5.415, 5.222], [4.829, 0.07, 7.51], [0.82, 3.016, 9.932], [8.667, 1.148, 10.553], [2.594, 0.757, 6.307], [7.766, 3.491, 6.302], [6.659, 6.683, 9.907], [0.278, 0.039, 5.427], [2.464, 6.873, 5.693], [5.515, 8.626, 11.386], [0.528, 1.597, 7.616], [10.267, 7.483, 10.692], [1.073, 1.298, 6.086], [4.165, 10.061, 13.65], [2.28, 3.548, 19.776], [6.19, 3.432, 18.458], [2.445, 8.882, 23.483], [0.974, 8.885, 22.09], [9.752, 8.671, 18.093], [8.945, 8.894, 21.882], [2.446, 1.88, 23.483], [8.626, 8.962, 19.787], [9.991, 0.052, 20.221], [7.565, 7.192, 19.954], [1.299, 0.134, 23.904], [7.091, 5.337, 18.436], [2.446, 5.378, 23.48], [10.362, 3.632, 22.367], [3.648, 5.264, 15.102], [7.699, 5.384, 23.467], [3.744, 7.131, 23.853], [5.108, 7.133, 22.377], [5.995, 0.135, 18.522], [3.742, 0.132, 23.858], [7.201, 8.99, 18.14], [10.332, 1.841, 18.239], [5.756, 0.094, 16.35], [8.945, 1.883, 21.885], [7.604, 3.47, 19.943], [0.977, 5.381, 22.084], [5.106, 0.133, 22.38], [3.459, 5.496, 19.772], [7.49, 0.174, 19.975], [7.074, 10.208, 13.786], [1.944, 5.509, 18.3], [3.691, 8.887, 21.897], [10.475, 8.973, 15.49], [10.06, 7.056, 20.227], [4.854, 3.8, 20.111], [7.351, 1.786, 18.074], [6.221, 8.884, 22.084], [5.11, 3.632, 22.377], [0.775, 3.72, 18.435], [10.09, 3.683, 20.194], [6.223, 1.881, 22.09], [1.128, 6.81, 16.463], [10.364, 7.133, 22.366], [3.205, 9.134, 19.752], [8.996, 7.136, 23.835], [6.553, 0.131, 23.902], [7.698, 8.884, 23.469], [8.949, 5.385, 21.882], [8.12, 5.324, 16.576], [1.298, 3.633, 23.904], [8.994, 0.136, 23.846], [3.695, 1.88, 21.896], [2.294, 0.422, 19.649], [3.489, 1.932, 19.84], [4.682, 8.923, 18.411], [7.7, 1.882, 23.473], [10.36, 0.136, 22.37], [3.743, 3.628, 23.853], [6.06, 7.256, 18.526], [8.851, 1.76, 19.718], [6.223, 5.384, 22.083], [6.554, 3.636, 23.898], [1.301, 7.13, 23.898], [4.908, 6.967, 20.263], [8.994, 3.634, 23.838], [8.592, 5.334, 19.867], [3.695, 5.379, 21.897], [3.926, 10.276, 15.564], [0.977, 1.884, 22.088], [6.555, 7.135, 23.897], [4.802, 0.18, 20.26], [9.004, 0.359, 16.358], [9.277, 3.713, 15.715], [9.444, 3.457, 11.197], [7.911, 8.849, 15.719], [0.986, 6.961, 13.922], [0.231, 10.339, 17.287], [9.592, 8.794, 11.473], [7.471, 1.796, 15.448], [9.68, 5.268, 18.077], [4.239, 4.372, 13.167], [3.615, 1.884, 15.1], [3.22, 6.494, 16.44], [4.759, 1.901, 18.268], [5.658, 10.308, 12.481], [6.842, 6.911, 16.522], [1.786, 8.922, 18.17], [6.696, 3.846, 16.434], [1.958, 3.103, 16.947], [0.8, 7.233, 18.604], [3.672, 8.316, 15.846], [0.991, 2.496, 14.628], [4.484, 5.896, 17.989]]}, "structure_after_r2SCAN": {"cell_angstrom": [10.5, 10.5, 29.0], "elements": "O O Si O Si O Si O O O O Si O Si O O Si O O O O O O Si O O O O Si O O O Si Si Si O O Si O O Si O Si O O Si Si O O Si O Si Si O Si Si O O O O O O O O O O O Si O O Si Si O O Hf Hf O O O Hf Hf O O O O Hf Hf O Hf O Hf Hf O O O O O O O Hf Hf O O O O O O O O O Hf Hf O O O Hf Hf O O Hf O Hf O O O O Hf O Hf Hf O Hf Hf O O O O O Hf O Hf O O O O O La La O Zr O La O La O Zr O Zr O O O O Zr O O O", "tags": "0000110011101101010100000011000010000101101100111010111101000110010010101112212211121221222121112122111121111221121212222122211122211222121212211111111111111111111111", "positions_angstrom": [[2.664, 7.051, 7.313], [5.564, 3.476, 7.784], [6.219, 0.589, 6.814], [2.446, 10.055, 8.724], [0.042, 7.63, 15.078], [5.57, 2.277, 12.473], [6.163, 3.412, 6.284], [1.375, 8.033, 5.28], [7.817, 9.702, 9.734], [9.063, 6.911, 15.162], [2.102, 7.491, 19.829], [8.824, 4.387, 7.102], [5.15, 6.054, 11.956], [5.927, 2.703, 10.958], [7.292, 1.156, 7.926], [0.002, 6.216, 11.537], [5.41, 6.345, 5.79], [4.093, 7.094, 9.667], [6.736, 7.254, 5.481], [0.071, 10.362, 9.662], [0.376, 8.959, 7.531], [8.032, 5.595, 7.782], [9.531, 3.603, 8.342], [0.558, 3.048, 8.364], [3.46, 4.846, 8.362], [6.916, 9.828, 6.08], [7.279, 3.464, 10.654], [6.031, 1.121, 10.3], [0.179, 8.973, 5.933], [4.008, 6.889, 5.096], [3.392, 2.081, 8.384], [5.607, 4.732, 5.466], [0.897, 5.837, 12.856], [7.649, 8.38, 6.272], [3.836, 6.4, 8.24], [9.908, 4.815, 5.961], [5.872, 1.86, 5.817], [9.234, 10.082, 10.478], [5.21, 6.528, 7.389], [1.103, 8.025, 9.906], [9.996, 3.443, 14.364], [7.77, 8.082, 7.882], [5.327, 7.136, 10.796], [9.246, 6.906, 9.573], [9.162, 8.438, 5.634], [3.307, 0.58, 7.762], [7.824, 6.806, 8.83], [9.004, 2.596, 13.408], [10.342, 4.734, 13.433], [0.934, 4.253, 5.856], [2.208, 5.135, 12.378], [4.21, 3.451, 8.648], [7.399, 0.759, 9.499], [1.863, 0.69, 16.123], [1.058, 9.318, 8.926], [2.09, 2.289, 15.665], [0.987, 2.714, 5.234], [4.638, 3.39, 10.233], [1.383, 4.032, 7.385], [1.86, 5.415, 5.222], [4.829, 0.07, 7.51], [0.841, 3.023, 9.924], [8.679, 1.182, 10.554], [2.594, 0.757, 6.307], [7.766, 3.491, 6.302], [6.662, 6.708, 9.905], [0.278, 0.039, 5.427], [2.464, 6.873, 5.693], [5.49, 8.667, 11.344], [0.528, 1.597, 7.616], [10.252, 7.511, 10.647], [1.073, 1.298, 6.086], [4.074, 10.311, 13.478], [2.045, 3.8, 19.657], [5.978, 3.682, 18.242], [2.214, 9.132, 23.266], [0.744, 9.135, 21.873], [9.55, 8.904, 17.882], [8.714, 9.143, 21.666], [2.216, 2.13, 23.266], [8.412, 9.199, 19.577], [9.78, 0.286, 19.973], [7.337, 7.428, 19.758], [1.068, 0.383, 23.687], [6.891, 5.573, 18.226], [2.215, 5.628, 23.264], [10.132, 3.881, 22.151], [3.37, 5.389, 15.008], [7.469, 5.633, 23.25], [3.513, 7.38, 23.636], [4.878, 7.382, 22.16], [5.796, 0.382, 18.326], [3.512, 0.381, 23.641], [6.99, 9.222, 17.964], [10.147, 2.09, 18.061], [5.624, 0.291, 16.147], [8.715, 2.132, 21.668], [7.378, 3.712, 19.732], [0.747, 5.63, 21.868], [4.876, 0.382, 22.163], [3.244, 5.731, 19.575], [7.274, 0.423, 19.776], [7.023, 10.343, 13.622], [1.749, 5.723, 18.099], [3.46, 9.136, 21.68], [10.328, 9.2, 15.292], [9.831, 7.308, 20.022], [4.638, 4.041, 19.882], [7.153, 2.035, 17.861], [5.99, 9.133, 21.867], [4.879, 3.881, 22.16], [0.581, 3.955, 18.276], [9.862, 3.93, 19.984], [5.992, 2.13, 21.874], [0.931, 7.03, 16.281], [10.134, 7.382, 22.149], [2.997, 9.362, 19.528], [8.765, 7.385, 23.618], [6.322, 0.38, 23.685], [7.467, 9.133, 23.252], [8.718, 5.634, 21.665], [7.948, 5.566, 16.383], [1.068, 3.882, 23.687], [8.764, 0.385, 23.629], [3.464, 2.129, 21.68], [2.081, 0.663, 19.367], [3.263, 2.177, 19.605], [4.46, 9.178, 18.173], [7.47, 2.131, 23.256], [10.13, 0.385, 22.153], [3.512, 3.878, 23.636], [5.857, 7.491, 18.321], [8.627, 2.009, 19.5], [5.992, 5.633, 21.866], [6.323, 3.886, 23.681], [1.071, 7.379, 23.682], [4.678, 7.239, 20.045], [8.763, 3.884, 23.622], [8.373, 5.585, 19.66], [3.464, 5.628, 21.68], [3.797, 10.441, 15.393], [0.746, 2.133, 21.871], [6.324, 7.384, 23.68], [4.571, 0.429, 20.043], [8.877, 0.601, 16.216], [9.166, 3.922, 15.66], [9.489, 3.559, 11.183], [7.793, 9.065, 15.582], [0.884, 7.18, 13.746], [0.094, 10.59, 17.165], [9.572, 8.809, 11.437], [7.32, 2.017, 15.279], [9.491, 5.554, 17.893], [4.141, 4.412, 13.176], [3.521, 2.154, 14.956], [3.007, 6.706, 16.277], [4.569, 2.133, 18.052], [5.611, 10.414, 12.346], [6.67, 7.139, 16.333], [1.587, 9.123, 17.961], [6.525, 4.093, 16.195], [1.913, 3.22, 16.955], [0.577, 7.451, 18.406], [3.516, 8.498, 15.622], [0.887, 2.672, 14.628], [4.29, 6.119, 17.798]]}, "run_times": ["melt and quench of 2 cells with the learned potential PET-MAD, 64 runs (166 atoms): 2,901 to 5,282 s each on 4 vCPUs (AMD EPYC, Intel Xeon).", "r²SCAN relaxation, 128 runs (166 atoms): 140 to 1,942 s each on 16 vCPUs (AMD EPYC, Intel Xeon).", "HSE06 single point, 4 runs (166 atoms): 425 to 568 s each on 16 vCPUs (AMD EPYC)."]}